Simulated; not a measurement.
{"material": "amorphous Hf₇₂Al₂₀La₈ oxide", "family": "amorphous high-κ oxides", "design": {"base": "Hf", "second": "Al", "second_percent": 20, "third": "La", "third_percent": 8, "fourth": null, "fourth_percent": 0, "nitrogen": 0}, "nominal_atomic_percent": {"Al": 6.99, "Hf": 25.17, "La": 2.8, "O": 65.03}, "method": "One cell of this glass, which learned potentials quenched from the melt and DFT then relaxed. One cell's values scatter about the glass's. Springs kept the hot anions from pairing. So fast a quench leaves more disorder than a real glass has, and the composition may really crystallise or unmix. VASP then calculated the cells in r²SCAN+rVV10 at one k-point, without spin. A cell counts as relaxed if no force is over 0.15 eV/Å. A learned potential proposes how the ions follow a strain or a field, and directions in which it slides are pinned. That can leave one cell's modulus a fifth too high. The moduli are Voigt's averages, an upper bound. Neighbours are counted within 1.32 times the cation's usual distance to its three nearest anions, and their means are over the cations. The mean bond length averages each kind of bond's median. The formation energy is from the elements' crystals and molecules, whose runs had their own cutoff and k-meshes, with no correction. The electrons' responses are plain r²SCAN's. The spectrum is of independent electrons on a finer mesh, with the empty bands raised by HSE06's shift. Tauc's line is fitted where α is 30,000 to 200,000 per cm, and no gap is given where it ends well below the cells' lowest transitions. The index is at 633 nm, from ε∞ in a finite field, with that spectrum's dispersion.", "check_against_measurements": {"summary": "Against measurements on dense films and bulk glasses of oxides and oxynitrides, this method's mean error, and its root-mean-square error in a change, were: density 1% low and 5% (45 cases); Young's modulus 18% low and 21% (29 cases); index 1% high and 3% (34 cases); dielectric constant κ 3% low and 37% (76 cases); Tauc gap 13% low and 23% (31 cases, and 1 with no value). Over amorphous materials of all sorts, they were 1% high and 2% for 50 bond lengths, and 1% high and 13% for 53 coordination numbers. No formation energy or thermal conductivity was compared.", "properties": {"density": {"bar": "met", "least_change_taken_as_resolved": "12%"}, "Young's modulus": {"bar": "missed, with an error in a change of 21% (23% among films), against a bar of 11% and 64% for predicting no change", "least_change_taken_as_resolved": "26%"}, "refractive index": {"bar": "missed, with an error in a change of 4.1% among films, against a bar of 3.5% and 19% for predicting no change", "least_change_taken_as_resolved": "7%"}, "dielectric constant κ": {"bar": "missed, with an error in a change of 37% (45% among films), against a bar of 15% and 90% for predicting no change", "least_change_taken_as_resolved": "57%"}, "Tauc gap": {"bar": "missed, with an error in a change of 23%, against a bar of 9% and 39% for predicting no change", "least_change_taken_as_resolved": "26%"}, "mean bond length": {"bar": "missed, with an error in a change of 2.7% among films, against a bar of 2% and 22% for predicting no change", "least_change_taken_as_resolved": "4%"}, "mean coordination number": {"bar": "missed, with an error in a change of 13% (15% among films), against a bar of 10% and 69% for predicting no change", "least_change_taken_as_resolved": "17%"}}}, "atoms_in_the_cell": {"Al": 7, "Hf": 25, "La": 3, "O": 65}, "density_g_per_cm3": 8.329, "youngs_modulus_gpa": 150.364, "mean_coordination": 6.2, "mean_bond_length_angstrom": 2.108, "formation_energy_ev_per_atom": -3.639, "static_dielectric_constant": 18.611, "refractive_index": 2.042, "tauc_gap_ev": 5.593, "bulk_modulus_gpa": 136.02, "shear_modulus_gpa": 57.14, "electronic_dielectric_constant": 4.056, "hse06_gap_between_levels_at_gamma_ev": 5.41, "failures": [], "structure_from_the_learned_potential": {"cubic_cell_side_angstrom": 10.714, "positions_angstrom": {"Al": [[7.154, 0.51, 7.735], [3.256, 1.919, 8.909], [8.912, 9.961, 9.515], [4.675, 3.619, 3.051], [5.793, 5.415, 1.442], [6.792, 8.413, 0.583], [8.49, 5.955, 0.167]], "Hf": [[7.714, 7.396, 7.934], [6.942, 5.468, 5.373], [6.789, 1.406, 4.904], [7.859, 10.603, 2.334], [5.392, 4.088, 8.808], [10.456, 1.725, 6.924], [4.217, 7.174, 9.192], [10.709, 4.619, 1.642], [3.265, 6.357, 3.995], [9.525, 7.45, 3.186], [0.972, 7.36, 10.495], [5.37, 1.214, 0.812], [3.084, 4.738, 0.486], [3.232, 2.706, 5.724], [8.424, 4.196, 7.865], [2.002, 1.922, 1.264], [0.434, 4.368, 4.89], [0.74, 7.524, 6.679], [3.428, 8.842, 1.054], [8.111, 3.261, 2.834], [1.367, 10.296, 8.831], [9.131, 9.719, 6.113], [0.197, 10.189, 1.256], [4.046, 10.089, 6.88], [8.774, 2.285, 10.483]], "La": [[5.932, 8.492, 4.229], [1.226, 4.4, 8.433], [1.767, 9.877, 4.47]], "O": [[3.48, 5.242, 8.989], [6.302, 4.21, 2.576], [7.298, 3.487, 9.447], [0.984, 5.228, 10.629], [2.495, 8.756, 9.851], [7.637, 9.538, 7.645], [7.947, 8.437, 9.926], [8.793, 5.82, 9.16], [9.974, 3.717, 3.365], [8.435, 5.811, 6.696], [5.058, 6.051, 4.725], [6.042, 0.556, 3.188], [1.442, 1.667, 8.103], [4.058, 9.347, 5.057], [7.321, 2.009, 1.28], [9.746, 3.57, 6.346], [6.448, 10.231, 0.766], [3.383, 0.202, 8.638], [5.093, 4.647, 0.071], [5.989, 6.251, 8.727], [7.805, 0.802, 9.316], [4.048, 2.562, 1.79], [10.599, 9.114, 10.091], [7.469, 8.545, 2.294], [2.613, 4.463, 4.58], [10.582, 2.604, 0.886], [2.085, 7.462, 5.091], [2.926, 6.748, 0.378], [3.675, 0.121, 1.11], [3.888, 7.931, 2.783], [1.789, 9.308, 7.044], [1.262, 0.624, 2.589], [7.684, 10.026, 4.743], [8.717, 4.327, 0.959], [1.166, 6.869, 8.573], [6.98, 6.523, 0.859], [8.087, 6.251, 3.865], [6.478, 4.137, 7.066], [10.076, 10.682, 8.178], [9.13, 0.209, 0.525], [9.62, 8.1, 7.381], [9.715, 9.501, 2.708], [1.197, 2.68, 5.65], [8.444, 1.44, 3.566], [4.127, 5.246, 2.311], [10.617, 0.232, 5.575], [10.214, 8.252, 4.956], [5.719, 0.659, 6.695], [2.524, 2.99, 10.181], [9.808, 2.937, 8.804], [9.872, 6.706, 1.074], [4.486, 8.368, 7.722], [5.088, 8.135, 0.059], [8.273, 1.22, 6.544], [4.856, 2.708, 4.538], [2.993, 0.799, 5.729], [7.36, 3.425, 4.708], [0.337, 5.981, 3.306], [4.949, 2.087, 9.726], [1.4, 8.581, 1.58], [1.322, 0.567, 10.632], [1.862, 3.879, 1.959], [3.771, 3.1, 7.611], [6.766, 7.448, 6.139], [0.738, 5.548, 6.432]]}}, "structure_relaxed_by_dft": {"cubic_cell_side_angstrom": 10.679, "positions_angstrom": {"Al": [[7.117, 0.513, 7.732], [3.284, 1.892, 8.924], [8.86, 9.908, 9.451], [4.452, 3.692, 3.228], [5.745, 5.375, 1.478], [6.755, 8.384, 0.601], [8.424, 5.969, 0.164]], "Hf": [[7.711, 7.356, 7.917], [6.915, 5.46, 5.338], [6.75, 1.429, 4.901], [7.851, 10.576, 2.346], [5.378, 4.054, 8.797], [10.433, 1.715, 6.891], [4.208, 7.128, 9.153], [10.651, 4.603, 1.616], [3.266, 6.37, 3.937], [9.494, 7.417, 3.158], [0.959, 7.331, 10.433], [5.345, 1.232, 0.938], [3.07, 4.73, 0.484], [3.281, 2.634, 5.738], [8.375, 4.167, 7.822], [2.006, 1.918, 1.275], [0.324, 4.317, 4.868], [0.76, 7.48, 6.63], [3.411, 8.831, 1.014], [8.008, 3.313, 2.829], [1.351, 10.271, 8.798], [9.1, 9.671, 6.094], [0.185, 10.156, 1.237], [3.999, 10.019, 6.864], [8.735, 2.282, 10.444]], "La": [[5.904, 8.508, 4.208], [1.25, 4.358, 8.389], [1.749, 9.84, 4.41]], "O": [[3.48, 5.201, 8.966], [6.158, 4.212, 2.697], [7.274, 3.464, 9.407], [0.981, 5.215, 10.582], [2.466, 8.737, 9.796], [7.661, 9.512, 7.68], [7.93, 8.371, 9.925], [8.76, 5.785, 9.13], [9.911, 3.674, 3.312], [8.434, 5.781, 6.655], [5.063, 6.137, 4.701], [6.006, 0.538, 3.156], [1.455, 1.674, 8.06], [4.036, 9.337, 5.016], [7.281, 2.04, 1.283], [9.72, 3.575, 6.284], [6.417, 10.193, 0.8], [3.373, 0.183, 8.621], [5.089, 4.611, 0.083], [5.991, 6.233, 8.7], [7.783, 0.795, 9.305], [3.995, 2.588, 1.886], [10.543, 9.091, 10.035], [7.482, 8.496, 2.299], [3.001, 4.295, 4.373], [10.528, 2.617, 0.845], [2.066, 7.473, 5.011], [2.914, 6.749, 0.334], [3.617, 0.154, 1.123], [3.873, 7.944, 2.754], [1.785, 9.257, 7.014], [1.218, 0.636, 2.578], [7.666, 10.022, 4.721], [8.64, 4.337, 0.952], [1.18, 6.822, 8.517], [6.913, 6.501, 0.88], [8.112, 6.136, 3.808], [6.43, 4.16, 7.034], [10.046, 10.663, 8.129], [9.085, 0.22, 0.548], [9.624, 8.063, 7.378], [9.705, 9.47, 2.723], [1.247, 2.739, 5.607], [8.373, 1.481, 3.55], [4.074, 5.324, 2.246], [10.572, 0.234, 5.542], [10.161, 8.195, 4.951], [5.685, 0.607, 6.695], [2.523, 2.961, 10.161], [9.771, 2.913, 8.734], [9.829, 6.688, 1.074], [4.442, 8.268, 7.634], [5.066, 8.144, 0.024], [8.232, 1.249, 6.551], [4.926, 2.578, 4.585], [2.923, 0.758, 5.732], [7.368, 3.447, 4.746], [0.357, 5.933, 3.308], [4.94, 2.063, 9.766], [1.391, 8.546, 1.553], [1.303, 0.575, 10.587], [1.832, 3.884, 1.949], [3.793, 3.054, 7.62], [6.838, 7.474, 6.091], [0.934, 5.498, 6.332]]}}, "run_times": ["melt and quench on the learned potential PET-MAD-S 1.6 (with VASP's single points, to correct its pressure), 6 runs (100 to 103 atoms): 3,838 to 7,749 s each on 4 vCPUs (AMD EPYC, Intel Xeon).", "r²SCAN+rVV10 relaxation in VASP, 6 runs (100 to 103 atoms): 350 to 3,357 s each on 16 vCPUs (AMD EPYC, Intel Xeon).", "r²SCAN response to a field in VASP, 4 runs (100 to 103 atoms): 1,027 to 2,878 s each on 16 vCPUs (AMD EPYC, Intel Xeon).", "r²SCAN+rVV10 force constants in VASP, 4 runs (100 to 103 atoms): 614 to 1,215 s each on 16 vCPUs (AMD EPYC, Intel Xeon).", "r²SCAN+rVV10 elastic constants in VASP, 5 runs (100 to 103 atoms): 1,028 to 2,145 s each on 16 vCPUs (AMD EPYC, Intel Xeon).", "HSE06 levels in VASP, 4 runs (100 to 103 atoms): 189 to 430 s each on 16 vCPUs (AMD EPYC, Intel Xeon).", "r²SCAN optical spectrum in VASP, 4 runs (100 to 103 atoms): 740 to 1,068 s each on 16 vCPUs (AMD EPYC, Intel Xeon).", "r²SCAN+rVV10 elastic constants in VASP, with no result: 1,677 s on 16 vCPUs (AMD EPYC)."]}